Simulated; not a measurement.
{"formula": "CaY2Te3", "space_group": "Immm", "property": "band gap", "method": {"name": "HSE06, without phonons or spin–orbit coupling, but for the values that name the coupling", "program": "dft", "known_error": "In our tests HSE06 closed several narrow gaps, of up to 0.3 eV, and an optical one of 0.75 eV. A zero can also be false where the real crystal has a lower symmetry."}, "notes": ["The calculation keeps the crystal's symmetry, so it could miss a gap that needs orbitals or charges to order, or atoms to pair."], "caution": "The crystal's structure or ground state is in some doubt; see the notes after the results.", "structure": {"cell": {"a": 4.362, "b": 6.187, "c": 13.16}, "sites": [["Ca", "2a", 0, 0, 0], ["Y", "4i", 0, 0, 0.3357], ["Te", "2d", 0.5, 0, 0.5], ["Te", "4j", 0.5, 0, 0.1682]], "relaxed_in": "r²SCAN+rVV10", "starting_structure": "a calculated one from the Alexandria database"}, "values": {"band_gap_eV": 0.0, "band_gap_with_spin_orbit_eV": 0.0}, "ground_state": {"method": "r²SCAN+rVV10", "program": "dft", "energy_above_hull_meV_per_atom": 35, "band_gap_eV": 0.0, "band_gap_with_spin_orbit_eV": 0.0, "magnetic_order": "none"}, "notes_on_the_results": {"notes": ["When HSE06 is made self-consistent with spin–orbit coupling, there is still no gap.", "The remaining notes are on the crystal's structure and ground state.", "Another structure of this formula, one from OQMD in space group P-3m1, lies 16 meV per atom below the crystal."]}, "run_times": {"this_property": ["HSE06 single point with band energies (6 atoms, 72 k-points, bands at 7 k-points): 20 s on 16 vCPUs (AMD EPYC).", "r²SCAN+SOC single point with band energies (6 atoms, 144 k-points, with a search for the band edges over many further k-points): 18 s on 16 vCPUs (AMD EPYC).", "HSE06+SOC single point with band energies (6 atoms, 72 k-points, bands at 4 k-points): 2.4 min on 16 vCPUs (AMD EPYC).", "r²SCAN single point, 2 runs (6 atoms): 7 s (48 k-points) and 19 s (480 k-points) on 4 vCPUs (AMD EPYC).", "r²SCAN single point with band energies (6 atoms, 243 k-points, bands at 220 k-points): 7 s on 16 vCPUs (AMD EPYC).", "Together these used 52 vCPU-minutes."]}}